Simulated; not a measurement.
{"formula": "Cs3Nb2AsSe11", "space_group": "Cc", "property": "relaxed structure and ground state", "method": {"name": "MS2", "program": "VASP 6.6.1", "in_general": "The crystal is relaxed with density functional theory in VASP, a plane-wave PAW code, using MS2, a meta-GGA functional, with spin. DFT starts from a learned potential's guess (PET-MAD or PET-OMat) where that lies near the starting structure, and from the starting structure too where the guess goes far. A few collinear magnetic orders are tried wherever a moment survives, and the relaxation keeps the starting symmetry unless such an order lowers it. All this is at 0 K, for perfectly ordered crystals, without zero-point energy, spin–orbit coupling, a Hubbard U or long-range dispersion forces. VASP gives the energies, forces and stresses, and our own optimiser moves the atoms and the cell, with the stress corrected for the finite cutoff. In our tests, runs on one structure settled in states up to 0.17 eV per atom apart, and volumes were up to 8% too small."}, "structure": {"cell": {"a": 15.338, "b": 14.209, "c": 10.318, "beta": 96.95}, "sites": [["Cs", "4a", 0, 0.0698, 0], ["Cs", "4a", 0.1081, 0.4197, 0.7621], ["Cs", "4a", 0.2538, 0.0725, 0.6648], ["Nb", "4a", 0.1965, 0.2327, 0.273], ["Nb", "4a", 0.38, 0.302, 0.0888], ["As", "4a", 0.4638, 0.1708, 0.8282], ["Se", "4a", 0.0264, 0.1631, 0.6679], ["Se", "4a", 0.0889, 0.3062, 0.0895], ["Se", "4a", 0.1113, 0.3354, 0.4293], ["Se", "4a", 0.1336, 0.0895, 0.3283], ["Se", "4a", 0.207, 0.2146, 0.0221], ["Se", "4a", 0.2942, 0.4561, 0.0293], ["Se", "4a", 0.2975, 0.4018, 0.2461], ["Se", "4a", 0.3174, 0.2613, 0.4686], ["Se", "4a", 0.3634, 0.1785, 0.2885], ["Se", "4a", 0.3922, 0.1211, 0.0155], ["Se", "4a", 0.3984, 0.3215, 0.8395]], "relaxed_in": "MS2", "starting_structure": "a measured one from the Crystallography Open Database", "before_relaxation": {"space_group": "Cc", "cell": {"a": 15.254, "b": 13.748, "c": 10.187, "beta": 98.37}, "sites": [["Cs", "4a", 0, 0.0683, 0], ["Cs", "4a", 0.1088, 0.4239, 0.7581], ["Cs", "4a", 0.2521, 0.0761, 0.6726], ["Nb", "4a", 0.1986, 0.2302, 0.2736], ["Nb", "4a", 0.3805, 0.2973, 0.0875], ["As", "4a", 0.4662, 0.1649, 0.8272], ["Se", "4a", 0.0277, 0.1669, 0.6697], ["Se", "4a", 0.0895, 0.3078, 0.084], ["Se", "4a", 0.1156, 0.336, 0.4323], ["Se", "4a", 0.1316, 0.0873, 0.3293], ["Se", "4a", 0.2045, 0.2109, 0.0186], ["Se", "4a", 0.2949, 0.4583, 0.0279], ["Se", "4a", 0.3017, 0.4036, 0.2461], ["Se", "4a", 0.3247, 0.2558, 0.4738], ["Se", "4a", 0.3655, 0.17, 0.2918], ["Se", "4a", 0.3957, 0.1104, 0.0126], ["Se", "4a", 0.3973, 0.3198, 0.8341]]}}, "values": {"volume_Å3_per_atom": 32.82, "density_g_per_cm3": 4.55, "formation_energy_eV_per_atom": -0.83, "band_gap_eV": 1.49, "least_direct_gap_eV": 1.58, "magnetic_order": "none"}, "measured": ["Measured at an unlisted temperature: a = 15.254 Å, b = 13.748 Å, c = 10.187 Å and β = 98.37° (Do and Kanatzidis, Journal of Alloys and Compounds 381, 41, 2004; COD 1536475). The relaxed volume is 5.6% larger. In the measured cell, the relaxed fractional coordinates put every atom within 0.16 Å of its measured place. One Cs atom's nearest As in the measured crystal lies at 4.08 Å, and in the relaxed one those two lie 4.30 Å apart. Either the calculation or the measurement may be at fault, since published coordinates are often much less sure than the cell."], "notes_on_the_results": {"notes": ["Relaxed Cs₃Nb₂AsSe₁₁: space group Cc, 34 atoms in the primitive cell, 32.82 Å³ per atom, 4.55 g/cm³", "Neighbours: Cs1 has 11 Se at 3.59 to 4.29 Å [1 more Se at 4.56 Å]. Cs2 has 11 Se at 3.64 to 4.32 Å and 1 As at 4.30 Å [1 more Se at 4.64 Å]. Cs3 has 10 Se at 3.51 to 4.44 Å and 1 As at 3.72 Å [1 more Se at 4.66 Å]. Nb1 has 7 Se at 2.35 to 2.89 Å [distorted NbSe₇ pentagonal bipyramid]. Nb2 has 7 Se at 2.35 to 2.93 Å [distorted NbSe₇ pentagonal bipyramid]. As has 3 Se (1 at 2.37, 1 at 2.38 and 1 at 2.44 Å) and 2 Cs at 3.72 and 4.30 Å. Se1 and Se4 have 1 Nb at 2.35 Å and 4 Cs at 3.51 to 3.94 Å. Se2 and Se6 have 1 Se at 2.36 to 2.40 Å, 1 Nb at 2.58 to 2.59 Å (Se–Se–Nb 63 to 64°) and 3 Cs (2 at 3.59 to 3.79 and 1 at 4.28 to 4.32 Å). Se3 has 1 As at 2.38 Å, 1 Nb at 2.64 Å (As–Se–Nb 103°) and 2 Cs at 3.64 and 3.88 Å. Se5 has 1 Se at 2.40 Å, 2 Nb at 2.63 and 2.93 Å and 4 Cs at 3.77 to 4.37 Å. Se7 and Se9 have 1 Se at 2.36 to 2.38 Å, 2 Nb at 2.60 to 2.89 Å and 2 Cs at 3.83 to 4.08 Å. Se8 has 1 Se at 2.38 Å, 1 Nb at 2.60 Å (Se–Se–Nb 64°) and 2 Cs at 3.57 and 3.67 Å. Se10 has 1 As at 2.44 Å, 1 Nb at 2.69 Å (As–Se–Nb 90°) and 3 Cs (1 at 3.90, 1 at 3.97 and 1 at 4.03 Å). Se11 has 1 As at 2.37 Å, 1 Nb at 2.64 Å (As–Se–Nb 93°) and 2 Cs at 4.12 and 4.29 Å. The shortest Nb–Nb distance is 3.71 Å.", "Formation energy: −0.830 eV per atom, from bcc Cs (space group Im-3m), bcc Nb (space group Im-3m), grey As (space group R-3m) and trigonal Se (space group P3_121).", "Magnetism: no moments survive from a start with parallel spins.", "Band gap (MS2): 1.49 eV, indirect, from Γ to a point near k = (0.86, 0, −0.53). The least direct gap is 1.58 eV, at a point near k = (0.89, 0, −0.47). Here k is in the reciprocal axes of the conventional cell."]}, "run_times": {"this_calculation": ["The learned potential PET-MAD, first guess at the structure, which DFT may not use (34 atoms): 17 s on 4 vCPUs (AMD EPYC).", "VASP, MS2 single point, 2 runs (34 atoms): 11 min (9 k-points, spin-polarised, light settings) and 18 min (24 k-points) on 16 vCPUs.", "The learned potential PET-OMat, finite-difference Hessian to precondition DFT's relaxation (34 atoms): 18 s on 4 vCPUs (AMD EPYC).", "VASP, MS2 relaxation (34 atoms, 9 k-points, 5 steps): 28 min on 16 vCPUs (AMD EPYC).", "VASP, MS2 single point with band energies (34 atoms, 12 k-points, bands at 127 k-points): 85 min on 16 vCPUs (Intel Xeon).", "Together these used 38 vCPU-hours."]}}